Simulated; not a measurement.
{"formula": "BiVO3F", "space_group": "P2_1/c", "property": "refractive index and optical absorption", "method": {"name": "r²SCAN+U by independent particles, moved to HSE06's gap, without excitons, local fields, phonons or spin–orbit coupling", "program": "dft", "known_error": "We have no test on magnets, and in our tests on 54 other crystals with direct gaps over 1.2 eV, it missed the refractive index measured below the gap by 3% on average."}, "notes": ["In a magnet one shift for all transitions is crude, and those within an ion's own shell, which colour many such crystals, are missing. If p, d or f levels of Bi form a band edge, spin–orbit coupling mixes them, which can brighten a weak or forbidden transition, though not one that parity forbids, and can shrink the spread between polarisations.", "Spin–orbit coupling, which is left out, narrows the band gap by an estimated 0.09 eV, and may move the onsets by as much.", "The onsets share the error of HSE06's gap. In our tests on seven magnetic oxides of Ti or V, HSE06's gap was 0.9 to 2.2 eV wider than the measured one.", "Coordinates of k are in the reciprocal axes of the conventional cell.", "The remaining notes are on the crystal's structure and ground state.", "r²SCAN+U can choose the wrong magnetic order, or give one to a crystal that really has none.", "A U can give moments to a compound with one d electron that really has none, as it does the metal SrVO₃, and VO₂, whose ions really pair."], "caution": "The crystal's structure or ground state is in some doubt; see the notes after the results.", "values": {"refractive_index_at_long_wavelengths": 2.07, "electronic_permittivity": 4.28, "refractive_index_at_589_nm": 2.13, "refractive_index_at_589_nm_by_polarisation": {"along b": 2.05, "at 36° from c": 2.09, "at 54° from a": 2.23}, "birefringence_at_long_wavelengths": 0.16, "birefringence_at_589_nm": 0.174, "abbe_number": 25, "onset_of_direct_absorption_at_1_per_μm_eV": 3.47, "onset_above_band_gap_eV": 0.1, "onset_of_direct_absorption_at_10_per_μm_eV": 5.08, "direct_absorption_at_589_nm_per_μm": 0, "efficiency_of_an_ideal_solar_cell_0.5_μm_thick_by_direct_absorption_percent": 1.4}, "structure": {"cell": {"a": 5.285, "b": 4.962, "c": 13.217, "beta": 107.32}, "sites": [["Bi", "4e", 0.222, 0.2026, 0.1684], ["V", "4e", 0.3717, 0.2222, 0.428], ["O", "4e", 0.0779, 0.1234, 0.3506], ["O", "4e", 0.3987, 0.0766, 0.5673], ["O", "4e", 0.4611, 0.0987, 0.8079], ["F", "4e", 0.2634, 0.5581, 0.4855]], "relaxed_in": "r²SCAN+U (U = 1 eV on V)", "starting_structure": "a calculated one from the Open Quantum Materials Database"}, "ground_state": {"method": "r²SCAN+U", "program": "dft", "energy_above_hull_meV_per_atom": 3, "magnetic_order": "ferromagnetic", "kind_of_order_is_decided_in_this_method": false}, "notes_on_the_results": {"notes": ["Every transition is moved up by 1.61 eV, which makes the least direct gap 3.39 eV, as in HSE06. That is also its band gap, to within 0.02 eV.", "The transition across r²SCAN+U's least direct gap, at a point near k = (0.3, 0, −0.7), is forbidden or nearly so: its Kane energy 2|p|²/m is under 0.01 eV. The first transition at that point whose mean Kane energy is 1 eV or more lies 2.30 eV higher.", "Some polarisation reaches 1 per μm at 3.43 eV, and at 3.52 eV all of them do, a spread of 0.09 eV. The first polarisation lies at 7° from c and the last at 37° from a, 63° apart.", "Up to 10 eV, the mean ε₂, smoothed by 0.1 eV, has peaks of 0.65 at 3.8 eV and 6.9 at 8.8 eV.", "The remaining notes are on the crystal's structure and ground state.", "The magnetic order is undecided, since the lowest states are too close to rank with confidence.", "The gap depends on the order: in r²SCAN+U and on the same k-points, another state, with opposed spins and no net moment, has a gap that is 0.13 eV wider."]}, "run_times": {"this_property": ["HSE06 single point with band energies (24 atoms, 24 k-points, bands at 7 k-points, spin-polarised): 62 s on 16 vCPUs (AMD EPYC).", "r²SCAN+U single point with independent-particle optics (24 atoms, 128 k-points, 200 bands, k·p interpolation between the k-points, spin-polarised): 96 s on 16 vCPUs (AMD EPYC).", "r²SCAN+U single point with independent-particle optics (24 atoms, 128 k-points, 1 k-point for the optics, 55 empty bands, spin-polarised): 66 s on 16 vCPUs (AMD EPYC).", "Together these used 60 vCPU-minutes."]}}